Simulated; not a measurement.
{"formula": "Mg2Ni2Sn", "space_group": "Immm", "property": "plasma frequency and Fermi velocity", "method": {"name": "r²SCAN", "program": "The DFT code and BoltzTraP2 26.3.1", "known_error": "In our tests on 28 metals, its plasma frequencies missed the measured ones by 13% in the median and were mostly too high, most of all in the magnets Fe and FeSn, at 1.7 and 2.6 times the measured."}, "notes": ["BoltzTraP2 interpolated the bands from 463 irreducible k-points. The sums over the Fermi surface are at 300 K, without spin–orbit coupling. The plasma frequency is Drude's, unscreened. All electrons are taken to have one mean free path λ, which isn't calculated. Correlations that make electrons heavier are left out."], "values": {"plasma_frequency_eV": 5.1, "rms_fermi_velocity_1e5_m_per_s": 6.26, "resistivity_times_mean_free_path_1e-16_ohm_m2": 12.7, "lowest_plasma_frequency_eV": 3.98, "highest_plasma_frequency_eV": 6.62, "resistivity_times_mean_free_path_along_best_axis_1e-16_ohm_m2": 7.99, "resistivity_times_mean_free_path_along_worst_axis_1e-16_ohm_m2": 20.5}, "structure": {"cell": {"a": 4.129, "b": 5.207, "c": 7.695}, "sites": [["Mg", "4i", 0, 0, 0.3045], ["Ni", "4g", 0, 0.2726, 0], ["Sn", "2b", 0, 0.5, 0.5]], "relaxed_in": "r²SCAN", "starting_structure": "a calculated one from the Alexandria database"}, "ground_state": {"method": "r²SCAN", "program": "dft", "energy_above_hull_meV_per_atom": 53, "magnetic_order": "none"}, "notes_on_the_results": {"notes": ["The plasma frequency is 6.62 eV along a, 4.28 along c and 3.98 along b, with a root mean square of 5.10. On their own k-mesh, these sums have 0.42 states per eV and atom at the Fermi level.", "The resistivity times λ is 7.99 × 10⁻¹⁶ Ω m² along a, 15.8 along c and 20.5 along b, with a harmonic mean of 12.7."]}, "run_times": {"this_property": ["r²SCAN single point with band energies, 3 runs (5 atoms, 576 k-points): from 13 s (bands at 152 k-points) to 21 s (bands at 320 k-points) on 4 vCPUs (AMD EPYC), summing to 52 s.", "BoltzTraP2, band interpolation and Boltzmann transport, 2 runs (5 atoms, 3 bands): 7 s (152 irreducible k-points) and 7 s (463 irreducible k-points) on 4 vCPUs (AMD EPYC).", "Together these used 4.4 vCPU-minutes."]}}